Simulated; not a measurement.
{"material": "amorphous Ge₃₅Sb₈Se₅₇", "nominal_atomic_percent": {"Ge": 35.0, "Sb": 8.0, "Se": 57.0}, "how_its_cells_were_made": "A learned potential (a NEP) cooled 6 melts of about 100 atoms (starting temperature 1200 K) at 0.7 K/ps, under 0.3 GPa, and another, PET-MAD, annealed them. VASP, in r²SCAN+rVV10 without spin, then relaxed each glass's atoms and volume at 0 K. The melts were cooled under a load, which was chosen to bring six trial glasses near their measured densities. So fast a quench leaves more disorder than a real glass has, and the composition may really crystallise or unmix.", "cell": "Number 3 of 6. One cell's values scatter about the glass's.", "atoms_in_the_cell": {"Ge": 35, "Sb": 8, "Se": 57}, "structure": {"method": "A learned potential's quench, last relaxed in r²SCAN+rVV10 by our DFT code.", "cubic_cell_side_angstrom": 14.25, "positions_angstrom": {"Ge": [[1.65, 13.58, 0.26], [5.25, 10.99, 9.34], [8.78, 12.87, 12.36], [13.48, 12.24, 7.19], [8.84, 6.35, 3.06], [2.45, 10.53, 6.8], [4.39, 3.91, 11.56], [6.89, 0.25, 4.17], [8.42, 9.2, 4.48], [5.11, 7.43, 10.4], [3.06, 11.3, 2.39], [11.72, 8.14, 9.15], [11.84, 4.47, 8.54], [10.82, 10.22, 4.19], [7.52, 3.05, 1.97], [0.64, 4.66, 10.39], [6.44, 13.42, 9.41], [9.68, 9.53, 11.46], [1.82, 1.1, 12.49], [10.36, 1.22, 13.71], [12.61, 0.36, 0.22], [9.78, 13.17, 6.09], [1.98, 4.45, 4.35], [1.44, 9.91, 13.86], [9.17, 9.32, 0.87], [10.31, 11.44, 8.07], [5.08, 5.67, 3.08], [4.07, 0.48, 6.51], [5.16, 10.94, 4.13], [8.53, 2.93, 11.2], [5.65, 9.31, 7.51], [2.16, 13.28, 9.36], [13.62, 12.31, 2.67], [6.97, 1.54, 12.72], [1.99, 6.95, 12.11]], "Sb": [[13.49, 9.5, 10.69], [10.88, 2.83, 2.56], [12.44, 8.09, 1.38], [1.96, 7.08, 2.14], [8.45, 2.43, 7.31], [5.75, 4.26, 5.3], [12.77, 4.81, 3.65], [13.33, 1.56, 9.47]], "Se": [[3.65, 8.57, 6.4], [1.75, 13.4, 2.75], [7.99, 9.83, 13.13], [6.43, 7.25, 8.4], [1.5, 2.37, 9.87], [6.92, 2.26, 9.44], [9.94, 7.36, 10.55], [10.04, 0.56, 7.99], [10.62, 10.93, 1.79], [7.91, 7.02, 5.29], [3.49, 12.29, 5.6], [3.24, 11.72, 14.15], [13.0, 2.9, 7.23], [5.56, 2.24, 3.54], [5.1, 2.63, 13.68], [4.17, 0.33, 9.11], [12.27, 13.29, 5.49], [0.17, 10.17, 6.36], [5.8, 5.93, 12.07], [13.01, 6.46, 8.06], [3.21, 4.38, 2.27], [7.18, 10.59, 6.12], [12.39, 3.78, 10.79], [13.88, 7.27, 12.19], [5.33, 9.65, 11.27], [12.42, 12.01, 9.28], [6.5, 0.01, 6.5], [13.62, 12.43, 14.21], [13.46, 5.64, 1.29], [6.81, 5.45, 1.49], [10.24, 7.29, 0.25], [0.3, 2.89, 3.8], [1.08, 9.71, 2.19], [13.89, 1.99, 13.32], [4.36, 7.89, 2.96], [8.95, 3.95, 3.95], [11.81, 7.94, 3.87], [3.21, 8.16, 13.7], [2.77, 7.14, 9.86], [3.38, 3.96, 6.24], [1.11, 6.63, 4.64], [10.43, 3.56, 0.05], [0.99, 13.22, 11.37], [12.64, 0.34, 2.57], [8.26, 0.27, 0.23], [2.67, 10.92, 9.19], [9.13, 0.37, 3.74], [0.83, 14.01, 7.5], [11.71, 10.4, 12.35], [10.78, 9.21, 7.27], [10.06, 0.84, 11.35], [5.8, 12.93, 2.78], [8.72, 11.11, 9.91], [2.05, 4.64, 12.68], [9.55, 4.7, 8.24], [6.36, 13.47, 11.93], [7.28, 9.08, 2.3]]}}, "density": {"method": "The volume that VASP's r²SCAN+rVV10 gave after the learned potential's quench.", "known_error": "It was about 4% under the measured density in 32 chalcogenide glasses and films.", "g_per_cm3": 4.6}, "thermal_conductivity": {"method": "Calculated by the harmonic theory of Allen and Feldman, in r²SCAN+rVV10 without spin, by our plane-wave PAW DFT code. That relaxed the cell's atoms again at its volume, to 0.003 eV/Å, and found its force constants by perturbation theory, at 300 eV and Γ. They were interpolated to 4×4×4 wavevectors, with the long-ranged forces of the Born charges. A mode's diffusivity sums its couplings to the others by the heat flux, and we gave that sum's delta function a Gaussian's standard deviation of 0.4 meV, which is four spacings of the lower half of the modes. The modes have Bose–Einstein statistics, and the structure is frozen at every temperature. Anharmonicity, the long free paths of sound waves, any electrons' heat and a film's interfaces are left out.", "known_error": "It usually reads low, and it failed its check on changes. For about 35 chalcogenide glasses and films at room temperature, it gave a median of about 0.75 of the measured value, and 0.6 to 1.15 for eight in ten. Most bulk selenides read about 0.7, as did Ge₂Sb₂Te₅, the best-measured film, while one laboratory's films and two Te-rich glasses mostly read high. It followed the changes among bulk Ge–Ga–Se glasses, but among like tellurides it did worse than assuming none. Other temperatures are unchecked, and many such glasses soften or crystallise below 600 K.", "at_300_k_w_per_m_k": 0.172, "along_x_y_and_z_at_300_k_w_per_m_k": [0.191, 0.171, 0.153], "by_temperature_w_per_m_k": {"100 K": 0.153, "150 K": 0.164, "200 K": 0.168, "250 K": 0.17, "300 K": 0.172, "400 K": 0.173, "500 K": 0.174, "600 K": 0.174}}, "dielectric_response": {"method": "Perturbation theory in r²SCAN+rVV10 by our DFT code, on one shifted k-point, with the ions' part from the harmonic modes at Γ. One soft mode can dominate that part in a cell.", "known_error": "These weren't checked against measurements, and defect levels in a quenched cell's gap can inflate them. In 99 chalcogenide cells the electronic constant was a median 6% above that of a method in VASP, and the static one 9%.", "electronic_dielectric_constant": 9.04, "static_dielectric_constant": 19.0, "mean_born_charges_e": {"Ge": 2.32, "Sb": 2.71, "Se": -1.81}}, "run_times": ["r²SCAN+rVV10 relaxation, perturbation theory with a field and Allen–Feldman sums in our DFT code (100 atoms): 1,050 s on 16 vCPUs (AMD EPYC)."]}